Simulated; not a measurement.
{"formula": "C2H4Cl2", "space_group": "Pnma", "property": "band gap", "method": {"name": "HSE06, without phonons or spin–orbit coupling, but for the values that name the coupling", "program": "dft", "known_error": "In our tests on crystals of molecules or rare-gas atoms, HSE06's gap was 2 to 4.6 eV narrower than our G₀W₀'s and 3.8 narrower than one measured band gap, though 0.3 above one edge of absorption."}, "structure": {"cell": {"a": 7.489, "b": 9.211, "c": 5.754}, "sites": [["C", "4c", 0.0659, 0.25, 0.0924], ["C", "4c", 0.1769, 0.25, 0.8754], ["H", "4c", 0.3189, 0.25, 0.9185], ["H", "4c", 0.4226, 0.25, 0.4393], ["H", "8d", 0.1457, 0.1535, 0.7732], ["Cl", "8d", 0.1099, 0.0915, 0.2649]], "relaxed_in": "r²SCAN+rVV10", "starting_structure": "a measured one from the Crystallography Open Database"}, "values": {"band_gap_eV": 6.87, "gap_type": "direct", "valence_top_at": "Γ", "conduction_bottom_at": "Γ", "least_direct_gap_eV": 6.87, "band_gap_with_spin_orbit_eV": 6.86}, "ground_state": {"method": "r²SCAN+rVV10", "program": "dft", "energy_above_hull_meV_per_atom": 91, "band_gap_eV": 5.67, "magnetic_order": "none"}, "notes_on_the_results": {"notes": ["The gap with spin–orbit coupling is HSE06's, less the 0.01 eV that the coupling takes from the gap in r²SCAN on this structure.", "The remaining notes are on the crystal's structure and ground state.", "Its volume ends 6% smaller than in the measured structure from which it began. The calculation leaves out thermal and zero-point expansion."]}, "run_times": {"this_property": ["HSE06 single point with band energies (32 atoms, 18 k-points, bands at 6 k-points): 14 s on 16 vCPUs (AMD EPYC).", "r²SCAN single point (32 atoms, 24 k-points): 10 s on 4 vCPUs (AMD EPYC).", "r²SCAN single point (32 atoms, 96 k-points): 7 s on 16 vCPUs (AMD EPYC).", "r²SCAN single point with band energies (32 atoms, 24 k-points, bands at 54 k-points): 8 s on 16 vCPUs (AMD EPYC).", "r²SCAN single point with band energies (32 atoms, 24 k-points, bands at 4 k-points): 12 s on 4 vCPUs (AMD EPYC).", "r²SCAN+SOC single point with band energies (32 atoms, 24 k-points, with a search for the band edges over many further k-points): 12 s on 16 vCPUs (AMD EPYC).", "Together these used 12 vCPU-minutes.", "Of these, the runs added for a study of the band edges with spin–orbit coupling (methods run: r²SCAN, r²SCAN+SOC) used 8.7 vCPU-minutes.", "A calculation may also rest on runs that weren't added for it."]}}